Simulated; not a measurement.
{"formula": "Ta3SeCl7", "space_group": "P3m1", "property": "spin–orbit splittings at the band edges", "method": {"name": "r²SCAN with spin–orbit coupling", "program": "dft", "known_error": "In our tests on 11 semiconductors with no atom heavier than tellurium, r²SCAN's split-off energies were typically 5% under the measured ones (in Carrier and Wei, arXiv:cond-mat/0403409), while its gaps are usually too narrow, and its spin splittings have had only one test against measurement (Sakano et al., arXiv:1205.3005)."}, "notes": ["The bands, and so the gap, were made self-consistent with spin–orbit coupling, with no atom moved.", "Coordinates of k are in the reciprocal axes of the conventional cell."], "caution": "The crystal's structure or ground state is in some doubt; see the notes after the results.", "structure": {"cell": {"a": 6.795, "c": 6.278}, "sites": [["Ta", "3d", 0.1385, 0.8615, 0], ["Se", "1a", 0, 0, 0.3041], ["Cl", "1b", "1/3", "2/3", 0.7842], ["Cl", "3d", 0.5002, 0.4998, 0.2094], ["Cl", "3d", 0.8317, 0.1683, 0.7506]], "relaxed_in": "r²SCAN+rVV10", "starting_structure": "a calculated one from the Alexandria database"}, "values": {"r²SCAN_gap_without_the_coupling_eV": 1.02, "r²SCAN_gap_with_the_coupling_eV": 1.03, "valence_top_at": "near k = (0.46, 0, 0)", "conduction_bottom_at": "near k = (0.46, 0, 0)", "valence_spin_splitting_meV": 12, "valence_spin_splitting_coefficient_α_eV_Å": 0.1, "conduction_spin_splitting_meV": 12, "conduction_spin_splitting_coefficient_α_eV_Å": 0.14}, "ground_state": {"method": "r²SCAN+rVV10", "program": "dft", "energy_above_hull_meV_per_atom": 0, "magnetic_order": "none"}, "notes_on_the_results": {"notes": ["Without the coupling, neither edge is a threefold level that lies clear of the other bands, so no split-off energy is given.", "Spins at the valence edge: the band's two branches lie 12 meV apart. The edge lies 0.066 Å⁻¹ from M, where time reversal makes them meet, and 1.9 meV higher than the band there. Near M they part by 2αk, with a linear coefficient α of 0.10 eV Å roughly along [2 1 −1], under 0.05 along [0 1 0], and next to nothing at right angles to both. The spins mix Rashba's pattern with Dresselhaus's. Their component along any one axis makes up at most 80% of their squared length, with each direction of k weighted by its splitting squared. The points that are equivalent to it, or nearly, have other axes, and over them all the share is 47%. Rashba's pattern makes up 33% of the spins' squared length, with the same weights.", "Spins at the conduction edge: the band's two branches lie 12 meV apart. The edge lies 0.045 Å⁻¹ from M, where time reversal makes them meet, and 2.4 meV lower than the band there. Near M they part by 2αk, with a linear coefficient α of 0.14 eV Å roughly along [2 1 0] and next to nothing across it. The spins keep mostly to one axis, along [0 1 0]. Their component along it makes up 99% of their squared length, with each direction of k weighted by its splitting squared. The points that are equivalent to it, or nearly, have other axes, and over them all the share is 50%. Rashba's pattern makes up 48% of the spins' squared length, with the same weights.", "The remaining notes are on the crystal's structure and ground state.", "At its size, the gap in r²SCAN+rVV10 is typically 20 to 40% too narrow, by our tests, and can be under half the real one."]}, "run_times": {"this_property": ["r²SCAN single point, 2 runs (11 atoms): 7 s (48 k-points) and 12 s (180 k-points) on 4 vCPUs (Intel Xeon).", "r²SCAN single point with band energies, 2 runs (11 atoms, 48 k-points): 17 s (bands at 31 k-points) and 48 s (bands at 54 k-points) on 4 vCPUs (Intel Xeon).", "r²SCAN+SOC single point with band energies (11 atoms, 48 k-points, with a search for the band edges over many further k-points): 50 s on 16 vCPUs (Intel Xeon).", "Together these used 19 vCPU-minutes."]}}